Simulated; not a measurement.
{"formula": "Al3TiN4", "space_group": "Pm-3m", "property": "dilute substitutional solute", "of": {"solute": "Ba"}, "method": {"name": "r²SCAN supercell, relaxed in a fixed cell and corrected for its strain", "program": "dft", "known_error": "In pure non-magnetic metals, plain r²SCAN missed 22 measured heats of solution by 0.13 eV on average and up to 0.5, 32 changes of volume by 0.6 Å³ and up to 3.8, with transition metals' the worst, and 18 bindings with a vacancy by 0.07 eV and up to 0.2, and all three heats at saturation were 0.3 to 0.7 eV too high; no compound was checked; no magnet was checked in this functional."}, "notes": ["One atom of Ba took the place of one of Al or Ti or N in a ferromagnetic supercell of 96 atoms that repeats every 10.1 Å, and the atoms were relaxed in the fixed cell. Each of four unlike sites was calculated.", "No site between the atoms was calculated. Each relaxation kept its starting symmetry, so a lower form with less would have been missed. Zero-point motion and the entropy of vibrations are left out.", "An element's sites are numbered in the order in which the structure lists them."], "caution": "Some of these results are doubtful; see the notes after them.", "structure": {"cell": {"a": 4.109}, "sites": [["Al", "3c", 0, 0.5, 0.5], ["Ti", "1a", 0, 0, 0], ["N", "1b", 0.5, 0.5, 0.5], ["N", "3d", 0.5, 0, 0]], "relaxed_in": "r²SCAN", "starting_structure": "an ordered model of a disordered alloy, made by putting other elements into a structure from the Materials Project or the Crystallography Open Database and relaxing it with the learned potential PET-OMat"}, "values": {"replaces": "Al", "heat_of_solution_from_its_element_eV": 5.26, "chemical_potential_of_the_replaced_atom_for_that_heat_from_its_element_eV": -2.23, "heat_of_solution_at_saturation_eV": 6.45, "change_of_volume_Å3_per_solute_atom": 23.2}, "ground_state": {"method": "r²SCAN", "program": "dft", "energy_above_hull_meV_per_atom": 293, "magnetic_order": "ferromagnetic", "kind_of_order_is_decided_in_this_method": false}, "notes_on_the_results": {"notes": ["Its heat of solution on Al is 5.26 eV, counted from bcc Ba (space group Im-3m). That is for the growth of the host that favours the solute most, with a chemical potential, counted from the element at 0 K, of −2.23 eV for Al, in equilibrium with N₂ gas at 1000 K and 1 bar and solid TiN from the Materials Project. It would be 8.75 eV on Ti, 16.09 eV on N1 and 17.22 eV on N2, in the growth that favours each. So those differences aren't site preferences. In a growth in which the host is poorest in Al, the Ba prefers the site of Al to that of Ti by 3.49 eV. In a growth in which the host is poorest in Ti, the Ba prefers the site of Al to that of Ti by 3.49 eV. In a growth in which the host is poorest in N, the Ba prefers the site of Al to that of Ti by 3.49 eV. At saturation the heat on Al is 6.45 eV, with chemical potentials, counted from the elements at 0 K, of −1.19 eV for Ba and −2.23 eV for Al, in equilibrium with solid AlN from the Materials Project and solid BaTiN₂ (structure by analogy). That heat depends on how stable solid BaTiN₂ really is, for which only a predicted structure was used. The higher that is, the less dissolves. The host lies 293 meV per atom above its competing phases, which set the chemical potentials. Its own atoms' are on average that much higher, and one element's may be several times that, which would shift the heats.", "Relaxing moves the nearest atoms: 6 N by 0.33 Å outwards on average. By the cell's stress and the host's bulk modulus, each atom of Ba would swell the crystal by 23.2 Å³, or 268% of a mean atom's volume. For the fixed cell's strain, 0.36 eV has been taken off its energy there. For so large a misfit, larger cells changed the heats by up to 0.2 eV in our tests. No moment was put on the solute.", "The remaining notes are on the crystal's structure and ground state.", "The magnetic order is undecided, since the lowest states are too close to rank with confidence. DFT often gives a metal weak moments that the real one lacks, so this one's may not be real."]}, "run_times": {"this_property": ["Choice of a supercell: 2 s on 16 vCPUs (AMD EPYC).", "r²SCAN single point, 6 runs (8 atoms, 2,304 k-points, spin-polarised): 57 to 65 s each on 4 vCPUs, summing to 6.1 min.", "r²SCAN single point, 4 runs (96 atoms, 192 k-points): from 2.0 min to 7.9 min (spin-polarised) on 16 vCPUs (AMD EPYC), summing to 15 min.", "r²SCAN relaxation in a fixed cell, 15 runs (96 atoms, 3×3×3 k-mesh, spin-polarised): from 67 s (5 steps) to 4.6 min (12 steps) on 16 vCPUs (AMD EPYC), summing to 28 min.", "Together these used 12 vCPU-hours.", "Its runs, timed or not, include those on the perfect crystal, but not any shared ones behind its elements' energies and its competing phases."]}}